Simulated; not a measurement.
{"formula": "TaB2", "space_group": "P6/mmm", "property": "relaxed structure and ground state", "method": {"name": "r²SCAN", "program": "dft", "spin_orbit_shift_from": {"band gap": "r²SCAN+SOC", "formation energy": "r²SCAN+SOC"}, "in_general": "The crystal is relaxed with density functional theory in a plane-wave PAW code, using r²SCAN, a meta-GGA functional, with spin. DFT starts from a learned potential's guess (PET-MAD or PET-OMat) where that lies near the starting structure, and from the starting structure too where the guess goes far. A few collinear magnetic orders are tried wherever a moment survives, and the relaxation keeps the starting symmetry unless such an order lowers it. All this is at 0 K, for perfectly ordered crystals, without zero-point energy, spin–orbit coupling, a Hubbard U or long-range dispersion forces."}, "structure": {"cell": {"a": 3.09, "c": 3.306}, "sites": [["Ta", "1a", 0, 0, 0], ["B", "2d", "1/3", "2/3", 0.5]], "relaxed_in": "r²SCAN", "starting_structure": "a measured one from the Crystallography Open Database", "before_relaxation": {"space_group": "P6/mmm", "cell": {"a": 3.098, "c": 3.24}, "sites": [["Ta", "1a", 0, 0, 0], ["B", "2d", "1/3", "2/3", 0.5]]}}, "values": {"volume_Å3_per_atom": 9.11, "density_g_per_cm3": 12.3, "formation_energy_eV_per_atom": -0.68, "cohesive_energy_eV_per_atom": 7.46, "band_gap_eV": 0.0, "formation_energy_with_spin_orbit_eV_per_atom": -0.673, "band_gap_with_spin_orbit_eV": 0.0, "magnetic_order": "none"}, "measured": ["Measured at an unlisted temperature: a = 3.098 Å and c = 3.240 Å (Rieger et al., Monatshefte für Chemie - Chemical Monthly, 1965; COD 1510838). The relaxed volume is 1.5% larger."], "notes_on_the_results": {"notes": ["Relaxed TaB₂: space group P6/mmm, 3 atoms in the primitive cell, 9.11 Å³ per atom, 12.30 g/cm³", "Neighbours: Ta has 12 B at 2.43 Å and 8 Ta (6 at 3.09 and 2 at 3.31 Å). B has 3 B at 1.78 Å and 6 Ta at 2.43 Å.", "Formation energy: −0.680 eV per atom, from bcc Ta (space group Im-3m) and α-rhombohedral B (space group R-3m).", "Cohesive energy: 7.46 eV per atom, from free atoms. The elements' own are Ta 7.96, B 6.19. The calculated values leave out spin–orbit coupling.", "Magnetism: no moments. No lower state came from starting with parallel spins.", "Band gap (r²SCAN): none, so it is a metal. The density of states at the Fermi level, averaged over about 0.1 eV, is 0.31 per eV per atom.", "In r²SCAN it is a metal with spin–orbit coupling and without it. The coupling hardly changes the density of states at the Fermi level.", "In r²SCAN the coupling raises the formation energy by 0.007 eV per atom, to −0.673."]}, "run_times": {"this_calculation": ["r²SCAN single point, 4 runs (3 atoms): from 1 s (1,584 k-points, light settings) to 6 s (448 k-points, spin-polarised) on 4 vCPUs (AMD EPYC), summing to 13 s.", "r²SCAN relaxation, 2 runs (3 atoms): 10 s (1,584 k-points, 4 steps) and 12 s (8,820 k-points, 5 steps) on 4 vCPUs (AMD EPYC).", "r²SCAN single point with band energies (3 atoms, 2,028 k-points, bands at 540 k-points): 4 s on 4 vCPUs (AMD EPYC).", "r²SCAN single point with density of states (3 atoms, 6,137 k-points): 3 s on 4 vCPUs (AMD EPYC).", "r²SCAN+SOC single point with density of states (3 atoms, 6,137 k-points): 7 s on 16 vCPUs (AMD EPYC).", "Together these used 4.7 vCPU-minutes."]}}